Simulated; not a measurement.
{"material": "amorphous Si₆₉Zn₃₁ oxide", "family": "silicate glasses and oxynitrides", "design": {"base": "Si", "second": "Zn", "second_percent": 31, "third": null, "third_percent": 0, "fourth": null, "fourth_percent": 0, "nitrogen": 0}, "nominal_atomic_percent": {"O": 62.83, "Si": 25.65, "Zn": 11.52}, "method": "One cell of this glass, which learned potentials quenched from the melt and DFT then relaxed. One cell's values scatter about the glass's. Springs kept the hot anions from pairing. So fast a quench leaves more disorder than a real glass has, and the composition may really crystallise or unmix. VASP then calculated the cells in r²SCAN+rVV10 at one k-point, without spin. A cell counts as relaxed if no force is over 0.15 eV/Å. A learned potential proposes how the ions follow a strain or a field, and directions in which it slides are pinned. That can leave one cell's modulus a fifth too high. The moduli are Voigt's averages, an upper bound. Neighbours are counted within 1.32 times the cation's usual distance to its three nearest anions, and their means are over the cations. The mean bond length averages each kind of bond's median. The formation energy is from the elements' crystals and molecules, whose runs had their own cutoff and k-meshes, with no correction. The electrons' responses are plain r²SCAN's. The spectrum is of independent electrons on a finer mesh, with the empty bands raised by HSE06's shift. Tauc's line is fitted where α is 30,000 to 200,000 per cm, and no gap is given where it ends well below the cells' lowest transitions. The index is at 633 nm, from ε∞ in a finite field, with that spectrum's dispersion.", "check_against_measurements": {"summary": "Against measurements on dense films and bulk glasses of oxides and oxynitrides, this method's mean error, and its root-mean-square error in a change, were: density 1% low and 5% (45 cases); Young's modulus 18% low and 21% (29 cases); index 1% high and 3% (34 cases); dielectric constant κ 3% low and 37% (76 cases); Tauc gap 13% low and 23% (31 cases, and 1 with no value). Over amorphous materials of all sorts, they were 1% high and 2% for 50 bond lengths, and 1% high and 13% for 53 coordination numbers. No formation energy or thermal conductivity was compared.", "properties": {"density": {"bar": "met", "least_change_taken_as_resolved": "12%"}, "Young's modulus": {"bar": "missed, with an error in a change of 21% (23% among films), against a bar of 11% and 64% for predicting no change", "least_change_taken_as_resolved": "26%"}, "refractive index": {"bar": "missed, with an error in a change of 4.1% among films, against a bar of 3.5% and 19% for predicting no change", "least_change_taken_as_resolved": "7%"}, "dielectric constant κ": {"bar": "missed, with an error in a change of 37% (45% among films), against a bar of 15% and 90% for predicting no change", "least_change_taken_as_resolved": "57%"}, "Tauc gap": {"bar": "missed, with an error in a change of 23%, against a bar of 9% and 39% for predicting no change", "least_change_taken_as_resolved": "26%"}, "mean bond length": {"bar": "missed, with an error in a change of 2.7% among films, against a bar of 2% and 22% for predicting no change", "least_change_taken_as_resolved": "4%"}, "mean coordination number": {"bar": "missed, with an error in a change of 13% (15% among films), against a bar of 10% and 69% for predicting no change", "least_change_taken_as_resolved": "17%"}}}, "atoms_in_the_cell": {"O": 63, "Si": 26, "Zn": 11}, "density_g_per_cm3": 2.945, "youngs_modulus_gpa": 65.167, "mean_coordination": 3.919, "mean_bond_length_angstrom": 1.72, "formation_energy_ev_per_atom": -2.633, "bulk_modulus_gpa": 42.727, "shear_modulus_gpa": 26.155, "failures": [], "structure_from_the_learned_potential": {"cubic_cell_side_angstrom": 11.211, "positions_angstrom": {"O": [[3.131, 3.702, 3.243], [3.304, 9.707, 2.321], [2.278, 4.131, 7.806], [7.508, 1.391, 1.854], [11.094, 0.893, 7.331], [2.55, 2.087, 9.484], [10.896, 2.405, 5.145], [10.16, 3.381, 7.478], [4.796, 5.558, 6.226], [8.812, 0.203, 3.866], [11.158, 6.777, 2.866], [4.78, 1.265, 10.663], [7.399, 5.669, 7.074], [2.015, 10.073, 6.967], [3.112, 2.703, 0.807], [9.232, 10.082, 6.087], [5.988, 1.222, 8.238], [0.118, 3.981, 10.239], [9.845, 2.282, 2.689], [6.809, 11.122, 5.587], [9.89, 8.759, 2.065], [0.825, 10.459, 2.225], [8.746, 1.49, 6.239], [4.4, 7.422, 3.222], [4.655, 3.464, 8.506], [0.01, 9.681, 11.095], [0.027, 7.968, 9.118], [1.174, 7.455, 0.431], [3.917, 6.034, 9.661], [10.424, 5.863, 0.574], [2.998, 7.572, 7.214], [9.311, 7.749, 7.264], [6.763, 5.264, 4.552], [7.062, 8.576, 5.915], [4.176, 10.675, 9.008], [9.747, 5.818, 9.104], [2.441, 8.666, 9.968], [8.726, 4.168, 10.863], [7.256, 3.426, 8.906], [2.831, 1.046, 2.814], [7.369, 8.606, 2.607], [5.672, 7.9, 9.218], [9.249, 4.31, 4.268], [0.486, 3.959, 3.281], [9.677, 0.039, 1.351], [6.323, 3.359, 6.469], [6.585, 5.575, 10.242], [2.1, 5.789, 4.386], [8.432, 6.301, 2.691], [5.201, 9.705, 4.165], [6.366, 3.209, 0.23], [7.336, 3.928, 2.467], [2.775, 8.681, 4.758], [9.224, 7.941, 4.543], [2.481, 0.229, 0.354], [0.598, 8.256, 6.018], [1.811, 5.422, 1.685], [3.29, 1.816, 6.9], [8.719, 8.146, 9.872], [6.691, 10.74, 10.138], [5.172, 2.339, 2.45], [4.785, 9.719, 6.707], [4.976, 7.11, 0.469]], "Si": [[6.04, 2.798, 7.967], [3.566, 2.432, 2.34], [2.173, 8.609, 6.299], [8.77, 7.91, 2.932], [3.204, 1.543, 10.873], [10.406, 3.232, 3.858], [6.329, 4.987, 6.11], [10.107, 4.924, 10.519], [8.944, 0.968, 2.434], [5.934, 9.751, 5.625], [7.97, 4.976, 3.5], [10.258, 2.012, 6.589], [3.903, 8.929, 3.619], [2.341, 10.978, 1.913], [9.691, 7.482, 8.84], [5.359, 6.615, 10.144], [5.453, 0.295, 9.528], [6.578, 2.699, 1.752], [3.188, 2.803, 8.126], [0.9, 8.541, 10.368], [7.195, 4.098, 10.406], [0.473, 6.352, 1.445], [10.69, 9.999, 1.393], [8.681, 8.494, 5.972], [8.375, 0.162, 5.419], [1.883, 4.727, 3.178]], "Zn": [[3.958, 6.23, 4.687], [5.937, 7.679, 1.98], [0.112, 10.348, 6.763], [3.07, 7.132, 11.147], [0.579, 3.718, 8.493], [3.994, 8.797, 8.566], [8.725, 4.583, 7.715], [0.58, 7.195, 4.508], [3.46, 5.738, 7.772], [3.613, 0.023, 7.178], [7.148, 9.046, 9.745]]}}, "structure_relaxed_by_dft": {"cubic_cell_side_angstrom": 11.148, "positions_angstrom": {"O": [[3.094, 3.691, 3.252], [3.248, 9.629, 2.273], [2.265, 4.114, 7.752], [7.414, 1.351, 1.835], [11.06, 0.901, 7.28], [2.529, 2.079, 9.401], [10.857, 2.378, 5.065], [10.134, 3.378, 7.395], [4.763, 5.527, 6.219], [8.775, 0.169, 3.818], [11.053, 6.74, 2.871], [4.746, 1.279, 10.615], [7.363, 5.669, 7.058], [2.019, 10.035, 6.96], [3.043, 2.697, 0.806], [9.176, 10.008, 6.049], [6.001, 1.213, 8.21], [0.109, 3.859, 10.218], [9.755, 2.267, 2.63], [6.761, 11.045, 5.537], [9.835, 8.69, 1.979], [0.776, 10.407, 2.195], [8.705, 1.481, 6.173], [4.338, 7.351, 3.204], [4.66, 3.457, 8.476], [0.003, 9.678, 10.956], [0.06, 7.865, 9.074], [1.183, 7.52, 0.49], [3.891, 6.003, 9.659], [10.427, 5.86, 0.532], [2.96, 7.507, 7.156], [9.268, 7.676, 7.234], [6.732, 5.288, 4.533], [7.027, 8.492, 5.836], [4.181, 10.621, 8.96], [9.707, 5.736, 9.063], [2.464, 8.625, 9.898], [8.684, 4.138, 10.886], [7.264, 3.412, 8.867], [2.761, 1.032, 2.81], [7.352, 8.585, 2.67], [5.665, 7.856, 9.154], [9.195, 4.289, 4.235], [0.462, 3.947, 3.171], [9.579, 0.036, 1.278], [6.322, 3.35, 6.426], [6.578, 5.559, 10.191], [2.028, 5.76, 4.417], [8.368, 6.257, 2.624], [5.144, 9.639, 4.114], [6.298, 3.199, 0.227], [7.252, 3.887, 2.476], [2.709, 8.649, 4.721], [9.227, 7.856, 4.518], [2.443, 0.225, 0.332], [0.551, 8.262, 6.016], [1.851, 5.481, 1.705], [3.344, 1.825, 6.828], [8.692, 8.062, 9.851], [6.679, 10.689, 10.14], [5.1, 2.301, 2.441], [4.759, 9.624, 6.661], [4.99, 7.112, 0.489]], "Si": [[6.045, 2.788, 7.927], [3.499, 2.418, 2.34], [2.142, 8.578, 6.277], [8.757, 7.849, 2.902], [3.164, 1.544, 10.803], [10.342, 3.211, 3.79], [6.302, 4.984, 6.085], [10.071, 4.854, 10.482], [8.863, 0.945, 2.387], [5.897, 9.668, 5.563], [7.912, 4.951, 3.469], [10.22, 2.006, 6.517], [3.839, 8.863, 3.58], [2.294, 10.91, 1.887], [9.656, 7.399, 8.807], [5.346, 6.588, 10.104], [5.448, 0.303, 9.503], [6.5, 2.668, 1.742], [3.199, 2.804, 8.058], [0.919, 8.518, 10.291], [7.171, 4.079, 10.369], [0.486, 6.374, 1.45], [10.607, 9.952, 1.319], [8.644, 8.415, 5.935], [8.328, 0.145, 5.368], [1.857, 4.727, 3.175]], "Zn": [[3.884, 6.217, 4.716], [5.931, 7.645, 2.027], [0.098, 10.283, 6.719], [3.084, 7.152, 0.025], [0.599, 3.591, 8.48], [3.994, 8.745, 8.502], [8.704, 4.568, 7.652], [0.498, 7.155, 4.534], [3.443, 5.71, 7.772], [3.614, 0.028, 7.13], [7.143, 9.001, 9.712]]}}, "run_times": ["melt and quench on the learned potential PET-MAD-S 1.6 (with VASP's single points, to correct its pressure), 4 runs (100 to 102 atoms): 5,857 to 10,938 s each on 4 vCPUs (AMD EPYC).", "r²SCAN+rVV10 relaxation in VASP, 6 runs (100 to 102 atoms): 883 to 4,000 s each on 16 vCPUs (AMD EPYC, Intel Xeon).", "r²SCAN response to a field in VASP, 4 runs (100 to 102 atoms): 918 to 1,929 s each on 16 vCPUs (AMD EPYC, Intel Xeon).", "r²SCAN+rVV10 force constants in VASP, 4 runs (100 to 102 atoms): 1,278 to 2,131 s each on 16 vCPUs (AMD EPYC, Intel Xeon).", "r²SCAN+rVV10 elastic constants in VASP, 6 runs (100 to 102 atoms): 1,545 to 2,625 s each on 16 vCPUs (AMD EPYC, Intel Xeon).", "HSE06 levels in VASP, 4 runs (100 to 102 atoms): 168 to 232 s each on 16 vCPUs (AMD EPYC).", "r²SCAN optical spectrum in VASP, 4 runs (100 to 102 atoms): 497 to 886 s each on 16 vCPUs (AMD EPYC, Intel Xeon).", "r²SCAN response to a field in VASP (again, by damped steps, as the Born charges had missed their sum rule) (102 atoms): 5,521 s on 16 vCPUs (AMD EPYC).", "melt and quench on the learned potential PET-MAD-S 1.6, 2 runs (102 atoms): 4,228 to 5,219 s each on 4 vCPUs (Intel Xeon)."]}